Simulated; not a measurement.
{"formula": "Cs2Hf2O5", "space_group": "C2/m", "property": "relaxed structure and formation energy", "method": {"name": "r²SCAN", "program": "dft", "known_error": "On oxides and halides in our tests, it missed measured formation enthalpies by 0.07 eV per atom and volumes by 1% on average. Its competing phases and elements may have used any of our builds. Put on one zero, their energies agreed within 0.13 meV per atom in nine of ten, but about one magnetic run in fifty ended in another state."}, "notes": ["A learned potential took the relaxation's first steps, and DFT finished it. No distortion of lower symmetry was looked for, except any that an order of spins or orbitals brings, so the crystal may be unstable against one.", "The values with spin–orbit coupling rest on a further run, with no atom moved. All the others leave it out.", "The hull is built from a list of measured and predicted phases of these elements, in the same method. Most of those were relaxed by a learned potential and then loosely by DFT, which in a few left the potential's cell as it was.", "In our tests the cohesive energies of 22 transition metals missed by 0.4 eV per atom on average, and a compound carries its elements' errors in proportion.", "A label such as O1 counts that element's sites, in the structure's order.", "The formation energy is relative to bcc Cs, hcp Hf and O₂ molecules.", "Our list of phases has no other structure of this formula, so none was compared.", "The gap in r²SCAN is typically 20 to 30% too narrow, by our tests."], "values": {"formation_energy_eV_per_atom": -3.026, "energy_above_hull_meV_per_atom": 39, "cohesive_energy_eV_per_atom": 6.17, "band_gap_eV": 4.57, "gap_is_direct": true, "least_direct_gap_eV": 4.57, "density_g_per_cm3": 6.38, "volume_Å3_per_atom": 20.32, "magnetic_order": "none", "formation_energy_with_spin_orbit_eV_per_atom": -3.024, "band_gap_with_spin_orbit_eV": 4.55, "least_direct_gap_with_spin_orbit_eV": 4.55, "dimensions_of_bonding": 3, "is_polar": false, "nearest_neighbours_Å": {"Hf–O": 1.87, "Cs–O": 2.99}, "neighbours": {"Cs": "8 O at 2.99 to 3.49 Å [1 more O at 4.05 Å]", "Hf": "5 O at 1.87 to 2.15 Å [HfO₅ square pyramid]", "O1": "2 Hf at 2.00 Å (180° apart) and 4 Cs at 3.49 Å", "O2": "1 Hf at 1.87 Å and 5 Cs (2 at 2.99, 1 at 3.39 and 2 at 3.41 Å)", "O3": "3 Hf (2 at 2.09 and 1 at 2.15 Å) and 1 Cs at 3.17 Å"}, "shortest_distances_of_other_pairs_Å": {"Hf–Hf": 3.34, "Cs–Cs": 3.59, "Cs–Hf": 3.97}, "lowest_mixture_of_other_formulas": [{"formula": "Cs2HfO3", "space_group": "Cmcm", "share_of_atoms": 0.667, "formation_energy_eV_per_atom": -2.696, "structure_is_from": "the Materials Project"}, {"formula": "HfO2", "space_group": "P2_1/c", "share_of_atoms": 0.333, "formation_energy_eV_per_atom": -3.802, "structure_is_from": "the Materials Project"}], "energy_above_that_mixture_meV_per_atom": 39}, "structure": {"cell": {"a": 12.278, "b": 3.982, "c": 7.591, "beta": 99.89}, "sites": [["Cs", "4i", 0.393, 0, 0.6336], ["Hf", "4i", 0.1449, 0, 0.9136], ["O", "2a", 0, 0, 0], ["O", "4i", 0.1206, 0, 0.664], ["O", "4i", 0.3194, 0, 0.0134]], "relaxed_in": "r²SCAN", "before_relaxation": {"source": "a calculated one, made by putting other elements into a structure from the Materials Project or the Crystallography Open Database and relaxing it with the learned potential PET-OMat", "space_group": "C2/m", "cell": {"a": 12.377, "b": 4.01, "c": 7.657, "beta": 99.88}, "sites": [["Cs", "4i", 0.3918, 0, 0.6301], ["Hf", "4i", 0.145, 0, 0.915], ["O", "2a", 0, 0, 0], ["O", "4i", 0.1212, 0, 0.6661], ["O", "4i", 0.3185, 0, 0.0146]]}}, "notes_on_the_results": {"notes": ["Through its 5 O, Hf shares edges with 2 Hf, and corners with 3 Hf (Hf–O–Hf 144 to 180°). That count leaves out Cs.", "The relaxed crystal is itself among the listed phases, one from Alexandria.", "No moments survive from a start with parallel spins.", "The band gap is direct, at Γ."]}, "run_times": {"relaxation_and_ground_state": ["The learned potential PET-MAD, first guess at the structure, which DFT may not use (9 atoms): 9 s on 4 vCPUs (AMD EPYC).", "r²SCAN single point, 3 runs (9 atoms): from 4 s (36 k-points) to 15 s (60 k-points, spin-polarised) on 4 vCPUs, summing to 29 s.", "r²SCAN relaxation (9 atoms, 60 k-points, 5 steps): 13 s on 4 vCPUs (Intel Xeon 6975P-C).", "r²SCAN single point with band energies, 2 runs (9 atoms, 60 k-points): 10 s (bands at 5 k-points) and 21 s (bands at 112 k-points) on 4 vCPUs.", "r²SCAN+SOC single point with band energies (9 atoms, 36 k-points, bands at 10 k-points): 3 s on one H100 GPU.", "Together these used 5.5 vCPU-minutes and 3 s of an H100."]}}